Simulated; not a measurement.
{"formula": "Sn3Te2Se", "space_group": "P-3m1", "property": "surface energy and work function", "of": {"face": "(1 0 -1 0)", "termination": "half a plane of SnSe, with SnTe at 1.27 Å beneath it as cut"}, "method": {"name": "r²SCAN+rVV10 on a slab", "program": "dft", "known_error": "In our r²SCAN tests, work functions were 0.2 eV too low on average and up to 0.7 (37 faces of 16 crystals), and five elements' mean surface energies within 21% of measurement; compounds' are untested."}, "notes": ["The surface stress is rough: in our test on one face of a metal, it went from 0.8 to 1.9 N/m with the mesh and the thickness.", "The cut leaves half of one plane on each side, and a face that ends in a whole plane can have very different values.", "The cut breaks 10.6 Sn–Te (3.15 Å) and 6.4 Sn–Se (3.02 Å) bonds per nm², for the two new faces together.", "The slab is bare and stoichiometric. A learned potential (PET-OMat) chose its cut and starting positions, from which r²SCAN+rVV10 relaxed it. A reconstruction may have been missed, and no other thickness was tried.", "The values leave out spin–orbit coupling.", "The remaining notes are on the crystal's structure and ground state.", "The ground state's two gaps alone don't show whether spin–orbit coupling has inverted the bands."], "caution": "Some of these results are doubtful; see the notes after them.", "values": {"surface_energy_J_per_m2": 0.4, "work_function_eV": null, "tensile_surface_stress_averaged_over_directions_N_per_m": 0.1, "outer_atoms_move_out_from_slab_middle_A": {"Se": -0.26, "Sn": -0.23}}, "structure": {"cell": {"a": 4.398, "c": 10.709}, "sites": [["Sn", "1a", 0, 0, 0], ["Sn", "2d", "1/3", "2/3", 0.3481], ["Te", "2d", "1/3", "2/3", 0.826], ["Se", "1b", 0, 0, 0.5]], "relaxed_in": "r²SCAN+rVV10", "starting_structure": "a calculated one from the Materials Project", "slab": {"atoms": 48, "thickness_A": 15.2, "surface_cell": {"a": 8.8, "b": 10.71, "gamma": 90.0}}}, "ground_state": {"method": "r²SCAN+rVV10", "program": "dft", "energy_above_hull_meV_per_atom": 19, "magnetic_order": "none"}, "notes_on_the_results": {"notes": ["The crystal has next to no gap, but the slab has one of 0.53 eV, and its Fermi level is taken at the middle of that. So its levels are unreliable, and aren't given as values.", "The atoms of so soft a crystal can stay where the learned potential left them, with forces under the limit, so the outer atoms' moves are unsure.", "Another cut of this face gives 0.39 J/m².", "The remaining notes are on the crystal's structure and ground state.", "The ground state's bands, in r²SCAN+rVV10, touch or overlap only slightly, and that functional can close a real gap."]}, "run_times": {"this_property": ["The learned potential PET-OMat, first guess at the structure, which DFT may not use (6 atoms): 7 s on 4 vCPUs (AMD EPYC).", "The learned potential PET-OMat, screening and relaxations of candidate slabs, 3 runs (at most 128 atoms): from 32 s (1 face) to 5.0 min (14 faces) on 16 vCPUs (AMD EPYC), summing to 6.2 min.", "r²SCAN+rVV10 relaxation in a fixed cell, 5 runs (cell with vacuum): from 15 s (12 atoms, 45 k-points, 6 steps) to 99 s (48 atoms, 20 k-points, 5 steps) on 16 vCPUs (Intel Xeon), summing to 4.7 min.", "r²SCAN+rVV10 single point, 8 runs: from 25 s (12 atoms, 104 k-points, cell with vacuum) to 1.9 min (48 atoms, 42 k-points, cell with vacuum) on 16 vCPUs (Intel Xeon), summing to 8.3 min.", "r²SCAN+rVV10 single point (6 atoms, 1,365 k-points): 53 s on 4 vCPUs (Intel Xeon 6975P-C).", "r²SCAN+rVV10 single point with band energies, 5 runs (cell with vacuum): from 20 s (12 atoms, 104 k-points, bands at 26 k-points) to 3.1 min (48 atoms, 42 k-points, bands at 14 k-points) on 16 vCPUs (Intel Xeon), summing to 6.7 min.", "Together these used 7.0 vCPU-hours.", "These runs were for 5 cuts of its faces together."]}}